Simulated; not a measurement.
{"formula": "SrY2O4", "space_group": "Pnma", "property": "point defect", "of": {"defect": "N on O's site", "site": ["O", "4c", 0.2886, 0.25, 0.8249]}, "method": {"name": "HSE06 supercell at one k-point, with the atoms relaxed from where r²SCAN left them after a search in PBEsol, and corrected for its size, with r²SCAN's changes of energy in a larger supercell of 168 atoms", "program": "VASP 6.6.1, with our DFT code for the band gap and the permittivities, and pydefect 0.10.1 for the correction", "known_error": "Only two deep acceptors' levels were checked, which were 0.06 and 0.13 eV deeper than measured; those tests had no larger supercell and no relaxation in the hybrid."}, "notes": ["The remaining notes are on the crystal's structure and ground state.", "The gap in r²SCAN is typically 20 to 30% too narrow, by our tests."], "caution": "Some of these results are doubtful; see the notes after them.", "structure": {"cell": {"a": 10.072, "b": 3.409, "c": 11.92}, "sites": [["Sr", "4c", 0.2472, 0.25, 0.1496], ["Y", "4c", 0.0769, 0.25, 0.3879], ["Y", "4c", 0.0771, 0.25, 0.8895], ["O", "4c", 0.075, 0.25, 0.5773], ["O", "4c", 0.2886, 0.25, 0.8249], ["O", "4c", 0.3742, 0.25, 0.5199], ["O", "4c", 0.4853, 0.25, 0.2839]], "relaxed_in": "r²SCAN", "starting_structure": "a measured one from the Crystallography Open Database"}, "values": {"host_band_gap_eV": 5.34, "stable_charges": [3, 2, 0, -1], "further_charges_may_be_stable": true, "transition_levels": [{"charges": "+3/+2", "above_valence_band_eV": 1.29, "below_conduction_band_eV": 4.05}, {"charges": "+2/0", "above_valence_band_eV": 1.31, "below_conduction_band_eV": 4.03}, {"charges": "0/-1", "above_valence_band_eV": 2.12, "below_conduction_band_eV": 3.22}], "capture_of_a_carrier": {"charge_before": 0, "captures": "electron", "zero_phonon_line_eV": 3.22, "relaxation_energy_eV": 1.0, "mean_phonon_energy_meV": 52, "huang_rhys_factor": 19.4, "classical_barrier_to_nonradiative_capture_eV": 1.22, "emission_peak_if_radiative_eV": 2.22, "emission_width_at_300_K_eV": 0.61}}, "ground_state": {"method": "r²SCAN", "program": "our DFT code", "energy_above_hull_meV_per_atom": 0, "magnetic_order": "none"}, "notes_on_the_results": {"notes": ["Charges from +3 to −1 were calculated, in a supercell of 84 atoms whose images lie 10.1 Å apart. There, at one mean-value k-point, away from Γ, VASP relaxed 121 defect structures with PBEsol, and then, with r²SCAN, the best at each charge that the defect held. A relaxation stops, often at its first step in the second functional, once it is predicted to gain under 4 meV more in the first or 8 meV in the second, and that gain is counted. One that runs out of steps may have up to 50 meV left. The size correction (after Kumagai and Oba) uses a static permittivity of 17 to 22 by axis. Each of three sites of O had its own search through the charges. The numbers here are for the site O2, on which the defect costs least in r²SCAN, to within 0.05 eV, at a charge of 0. Of the four sites that O has, only three were calculated.", "VASP then relaxed the perfect cell and five of the defect's structures in HSE06, on the same lattice. The perfect cell's atoms moved by up to 0.02 Å, which gained 0.03 eV, and the defect's structures were given the same moves beforehand. The valence-band top is the perfect cell's highest level, moved by r²SCAN's step from its k-point to the true top. The gap of 5.34 eV is HSE06's by our DFT code on r²SCAN's structure, plus the 0.03 eV by which relaxing widened it at the cell's k-point.", "With r²SCAN, VASP also relaxed the states that are stable or nearly so in a larger supercell, of 168 atoms whose images lie 14.4 Å apart, and corrected them likewise. That changed their energies by −0.16 eV at +3, +0.02 eV at +2, −0.05 eV at +1, −0.01 eV at 0 and −0.03 eV at −1. HSE06 wasn't run in that cell, and its energies at those charges are given the same changes. A still larger cell might move a level by up to as much again, either way.", "As the Fermi level rises through the gap, the defect's charge goes from +3 to +2, then 0, then −1. (+3/+2) lies 1.29 eV above the valence-band top and 4.05 eV below the conduction-band bottom. (+2/0) lies 1.31 eV above the valence-band top and 4.03 eV below the conduction-band bottom. It takes more than one electron at once (negative U), and there the charge +1 lies 0.38 eV higher. (0/−1) lies 2.12 eV above the valence-band top and 3.22 eV below the conduction-band bottom.", "Counting from the valence-band top, the study from r²SCAN's energies, in HSE06's gap of 5.31 eV on r²SCAN's structure, has (+3/+2) at 1.07 eV; (+2/0) at 1.19 eV; (0/−1) at 2.15 eV.", "At a charge of −1, it has 3 Y at 2.25 Å and 2 Sr at 2.69 Å, where O had 3 Y at 2.26 to 2.30 Å and 2 Sr at 2.74 Å. At a charge of 0, with one unpaired electron and 72% of the atoms' spin on one N, it has 3 Y at 2.31 to 2.38 Å and 2 Sr at 2.69 Å, where O had 3 Y at 2.26 to 2.30 Å and 2 Sr at 2.74 Å. At a charge of +2, with one unpaired electron and 85% of the atoms' spin on one N and one O, it has 1 O at 1.38 Å, 1 Y at 2.39 Å and 2 Sr at 2.71 Å, where O had 3 Y at 2.26 to 2.30 Å and 2 Sr at 2.74 Å (of which 2 Y are now 2.50 to 2.59 Å away), and lies 0.4 Å off the site, and one O atom has moved 1.5 Å towards the defect's site. At a charge of +3, it has 2 O at 1.45 to 1.48 Å and 1 Y at 2.34 Å, where O had 3 Y at 2.26 to 2.30 Å and 2 Sr at 2.74 Å (of which 2 Sr are now 4.25 to 5.04 Å away and 2 Y are now 2.50 to 3.50 Å away), and lies 2.2 Å off the site.", "The defect's own relaxation in HSE06 gained 0.03 eV at +3, 0.03 eV at +2, 0.03 eV at +1, 0.01 eV at 0 and 0.00 eV at −1.", "At a charge of 0 the defect can capture an electron from the conduction-band bottom, which frees 3.22 eV. The atoms then move, by 2.0 amu^½ Å in mass-weighted distance, and give 1.00 eV to phonons, so the emission peaks at 2.22 eV. Of that relaxation, 0.37 eV is the correction for the cell's size, mostly for the ions' polarisation beyond it. The motion and its forces are only those within the cell. By the forces that set off that motion, the phonons' mean energy is 52 meV, and so the Huang–Rhys factor is 19. That makes the band 0.54 eV wide at half its height in the cold, and 0.61 eV at 300 K. The two states' parabolas cross 1.2 eV up, which is the classical barrier to capture without light. Any error in HSE06's gap passes into these energies. Stiff modes rule the phonons' mean energy, so the Huang–Rhys factor is a lower bound. In our one test, HSE06 put the emission of C in GaN 0.6 eV too low.", "The levels on the other sites are only for information, and are from r²SCAN's energies in the first supercell, counted from HSE06's valence-band top. On O1 it costs 0.19 eV more in mid-gap, and has (+3/+2) at 1.33 eV; (+2/0) at 1.44 eV; (0/−1) at 2.38 eV, though that isn't settled. On O4 it costs 0.41 eV more in mid-gap, and has (+3/+2) at 1.24 eV; (+2/0) at 1.47 eV; (0/−1) at 2.43 eV. On O1 the levels aren't settled, since at a charge of +2 a run didn't finish or didn't settle. So a lower state on another site may have been missed.", "No charge more positive than +3 was calculated, though it may reach one, so a level may be missing. At a charge of +3 it has moved so far that it is really an interstitial beside a vacancy. Only the nearest neighbours are listed, so longer bonds may be left out. An element's sites are numbered in the order in which the structure lists them.", "HSE06 often makes so wide a gap too narrow, by a few tenths of an eV or, in the widest, by over 2 eV, so levels may lie further from one edge or both than is given, and one just inside the true gap may be missed."]}, "run_times": {"this_property": ["Our DFT code, r²SCAN single point (28 atoms, 24 k-points): 5 s on 16 vCPUs (AMD EPYC).", "Our DFT code, HSE06 single point with band energies (28 atoms, 12 k-points, bands at 5 k-points): 2.6 min on 16 vCPUs (AMD EPYC).", "Our DFT code, r²SCAN single point with band energies (28 atoms, 48 k-points, bands at 4 k-points): 25 s on 4 vCPUs (Intel Xeon 6975P-C).", "Our DFT code, r²SCAN DFPT Γ-point phonons, permittivity and Born charges with their ground state (28 atoms, 24 k-points, further k-points of its own for the field's response): 80 s on 16 vCPUs (AMD EPYC).", "pydefect, finite-size charge corrections, 134 runs: 2 to 5 s each on 4 vCPUs, summing to 6.5 min.", "Its runs, timed or not, include those on the perfect crystal, and the semilocal search for the defect's structures."]}}